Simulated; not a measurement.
{"formula": "MoCrIr2", "space_group": "Pmm2", "property": "relaxed structure and formation energy", "method": {"name": "r²SCAN", "program": "dft", "known_error": "On magnetic metals in our tests, it missed measured formation enthalpies by 0.08 eV per atom and volumes by 2% on average. Its competing phases and elements may have used any of our builds. Put on one zero, their energies agreed within 0.13 meV per atom in nine of ten, but about one magnetic run in fifty ended in another state."}, "notes": ["A learned potential took the relaxation's first steps, and DFT finished it. No distortion of lower symmetry was looked for, except any that an order of spins or orbitals brings, so the crystal may be unstable against one.", "The values with spin–orbit coupling rest on a further run, with no atom moved and the spins started along c. All the others leave it out.", "The hull is built from a list of measured and predicted phases of these elements, in the same method. Most of those were relaxed by a learned potential and then loosely by DFT, which in a few left the potential's cell as it was.", "In our tests the cohesive energies of 22 transition metals missed by 0.4 eV per atom on average, and a compound carries its elements' errors in proportion.", "The states at the Fermi level are averaged over about 0.1 eV.", "A label such as Ir1 counts that element's sites, in the structure's order.", "The formation energy is relative to bcc Mo, antiferromagnetic bcc Cr and fcc Ir.", "Our list of phases has no other structure of this formula, so none was compared.", "r²SCAN puts the magnetic metals Cr, Fe and Co too low in energy beside many of their compounds, so one that has been made can seem unstable, most of all where that element is among its competing phases. In our tests, the formation energies of CoSb, Co₂P, Zr₂Co, HfCo₂, FeGe, FeSi and Cr₃Si lay about 0.1 to 0.2 eV per atom above measured ones, but those of Pt's alloys with Cr or Fe (CrPt₃, FePt, FePt₃ and Fe₃Pt) lay about as far below.", "r²SCAN can give a metal moments that are too large, or that the real one lacks, and can choose the wrong order."], "structure": {"cell": {"a": 2.743, "b": 4.382, "c": 4.727}, "sites": [["Mo", "1a", 0, 0, 0], ["Cr", "1b", 0, 0.5, 0.3492], ["Ir", "1c", 0.5, 0, 0.4838], ["Ir", "1d", 0.5, 0.5, 0.8415]], "relaxed_in": "r²SCAN", "before_relaxation": {"source": "a calculated one from the Open Quantum Materials Database", "space_group": "Pmm2", "cell": {"a": 2.737, "b": 4.335, "c": 4.751}, "sites": [["Mo", "1a", 0, 0, 0], ["Cr", "1b", 0, 0.5, 0.334], ["Ir", "1c", 0.5, 0, 0.4811], ["Ir", "1d", 0.5, 0.5, 0.8354]]}}, "values": {"formation_energy_eV_per_atom": -0.29, "energy_above_hull_meV_per_atom": 5, "cohesive_energy_eV_per_atom": 6.13, "band_gap_eV": 0.0, "states_at_fermi_level_per_eV_per_atom": 0.57, "unenhanced_sommerfeld_coefficient_mJ_per_K2_per_mol_of_atoms": 1.35, "density_g_per_cm3": 15.56, "volume_Å3_per_atom": 14.2, "magnetic_order": "antiferromagnetic", "kind_of_order_is_decided_in_this_method": true, "net_moment_μB_per_formula_unit": 0.0, "formation_energy_with_spin_orbit_eV_per_atom": -0.291, "band_gap_with_spin_orbit_eV": 0.0, "states_at_fermi_level_with_spin_orbit_per_eV_per_atom": 0.57, "dimensions_of_bonding": 3, "is_polar": true, "nearest_neighbours_Å": {"Cr–Ir": 2.66, "Mo–Ir": 2.67}, "neighbours": {"Mo": "8 Ir (2 at 2.67, 4 at 2.69 and 2 at 2.80 Å), 2 Mo at 2.74 Å and 2 Cr at 2.74 Å [anticuboctahedron]", "Cr": "8 Ir (4 at 2.66, 2 at 2.70 and 2 at 2.76 Å), 2 Cr at 2.74 Å and 2 Mo at 2.74 Å [anticuboctahedron]", "Ir1": "4 Cr at 2.66 Å, 4 Mo (2 at 2.67 and 2 at 2.80 Å) and 4 Ir (2 at 2.74 and 2 at 2.77 Å) [anticuboctahedron]", "Ir2": "4 Mo at 2.69 Å, 4 Cr (2 at 2.70 and 2 at 2.76 Å) and 4 Ir (2 at 2.74 and 2 at 2.77 Å) [anticuboctahedron]"}, "lowest_mixture_of_other_formulas": [{"formula": "CrIr", "space_group": "Pmma", "share_of_atoms": 0.5, "formation_energy_eV_per_atom": -0.249, "structure_is_by_analogy": true}, {"formula": "MoIr", "space_group": "Pmma", "share_of_atoms": 0.5, "formation_energy_eV_per_atom": -0.34, "structure_is_from": "the Materials Project"}], "energy_above_that_mixture_meV_per_atom": 5}, "run_times": {"relaxation_and_ground_state": ["The learned potential PET-OMat, first guess at the structure, which DFT may not use (4 atoms): 8 s on 4 vCPUs (AMD EPYC).", "r²SCAN single point, 12 runs: from 8 s (4 atoms, 540 k-points, light settings) to 28 s (8 atoms, 294 k-points, spin-polarised, light settings) on 4 vCPUs (AMD EPYC), summing to 3.5 min.", "r²SCAN single point, 3 runs (spin-polarised): from 14 s (16 atoms, 147 k-points, light settings) to 17 s (8 atoms, 768 k-points) on 16 vCPUs (AMD EPYC), summing to 46 s.", "r²SCAN relaxation, 5 runs (spin-polarised): from 14 s (4 atoms, 700 k-points, 8 steps) to 39 s (4 atoms, 3,520 k-points, 5 steps) on 16 vCPUs (AMD EPYC), summing to 2.0 min.", "r²SCAN single point with band energies (8 atoms, 768 k-points, bands at 313 k-points, spin-polarised): 36 s on 16 vCPUs (AMD EPYC).", "r²SCAN single point with density of states (8 atoms, 189 k-points, 1,512-point k-mesh for the density of states, spin-polarised): 17 s on 16 vCPUs (AMD EPYC).", "r²SCAN+SOC single point with density of states (8 atoms, 189 k-points, 1,512-point k-mesh for the density of states): 30 s on 16 vCPUs (AMD EPYC).", "Together these used 81 vCPU-minutes."]}}